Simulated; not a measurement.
{"formula": "Tl2GaVCl6", "space_group": "P-1", "property": "band gap", "method": {"name": "HSE06, without phonons or spin–orbit coupling, but for the values that name the coupling", "program": "dft", "known_error": "In our tests on 44 magnetic insulators of 3d metals, HSE06 missed the measured gap, mostly an edge of absorption, by 0.7 eV on average, and was usually too wide."}, "notes": ["Whether the gap is direct is judged in the zone of the magnetic cell, which is twice as large as the crystal's primitive cell and folds its bands.", "HSE06 can hold up moments and open a false gap in a compound that is really a metal, as many with one d electron or a mixed valence are.", "That is with the moments along c, and is only an estimate, since a magnet's band edges may be other states in the two methods.", "The remaining notes are on the crystal's structure and ground state.", "The crystal's structure is within 0.1 Å of space group R-3.", "r²SCAN+U+rVV10 can choose the wrong magnetic order, or give one to a crystal that really has none.", "With a U, an order of the d orbitals can distort a crystal far more than it really does."], "structure": {"cell": {"a": 6.926, "b": 6.973, "c": 6.982, "alpha": 65.05, "beta": 65.43, "gamma": 65.09}, "sites": [["Tl", "2i", 0.249, 0.2499, 0.2524], ["Ga", "1a", 0, 0, 0], ["V", "1h", 0.5, 0.5, 0.5], ["Cl", "2i", 0.1972, 0.3453, 0.6993], ["Cl", "2i", 0.2924, 0.8025, 0.6539], ["Cl", "2i", 0.3499, 0.7048, 0.1944]], "relaxed_in": "r²SCAN+U+rVV10 (U = 1 eV on V)", "starting_structure": "a calculated one from the Alexandria database"}, "values": {"band_gap_eV": 2.07, "gap_type": "direct", "least_direct_gap_eV": 2.07, "band_gap_with_spin_orbit_eV": 2.06, "sizes_of_the_largest_moments_within_atomic_spheres_μB": {"V": 1.76}}, "ground_state": {"method": "r²SCAN+U+rVV10", "program": "dft", "energy_above_hull_meV_per_atom": 128, "band_gap_eV": 1.13, "band_gap_with_spin_orbit_eV": 1.12, "magnetic_order": "antiferromagnetic"}, "notes_on_the_results": {"notes": ["The gap with spin–orbit coupling is HSE06's, less the 0.01 eV that the coupling takes from the gap in r²SCAN+U+rVV10 on this structure.", "The remaining notes are on the crystal's structure and ground state.", "The crystal's relaxation began in space group R-3 with 10 atoms in the primitive cell, and didn't keep that symmetry."]}, "run_times": {"this_property": ["HSE06 single point with band energies (20 atoms, 18 k-points, bands at 8 k-points, spin-polarised): 35 s on 32 vCPUs (AMD EPYC)."]}}